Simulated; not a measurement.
{"formula": "BiInTaO6", "space_group": "P4_2nm", "property": "relaxed structure and formation energy", "method": {"name": "r²SCAN", "program": "dft", "known_error": "On oxides and halides in our tests, it missed measured formation enthalpies by 0.07 eV per atom and volumes by 1% on average. Its competing phases and elements may have used any of our builds. Put on one zero, their energies agreed within 0.13 meV per atom in nine of ten, but about one magnetic run in fifty ended in another state."}, "notes": ["A learned potential took the relaxation's first steps, and DFT finished it. No distortion of lower symmetry was looked for, except any that an order of spins or orbitals brings, so the crystal may be unstable against one.", "The values with spin–orbit coupling rest on a further run, with no atom moved. All the others leave it out. In our tests on four compounds of Pb, formation energies lay 0.12 eV per atom below measured enthalpies on average without the coupling, and 0.03 below with it.", "The hull is built from a list of measured and predicted phases of these elements, in the same method. Most of those were relaxed by a learned potential and then loosely by DFT, which in a few left the potential's cell as it was.", "In our tests the cohesive energies of 22 transition metals missed by 0.4 eV per atom on average, and a compound carries its elements' errors in proportion.", "Without spin–orbit coupling, which lowers free atoms of Tl, Pb, Bi and Po, the cohesive energy is too high.", "The states at the Fermi level are averaged over about 0.1 eV.", "A label such as O1 counts that element's sites, in the structure's order.", "Our list of phases has no other structure of this formula, so none was compared."], "caution": "Some of these results are doubtful; see the notes after them.", "structure": {"cell": {"a": 4.886, "c": 9.988}, "sites": [["Bi", "2a", 0, 0, 0], ["In", "2a", 0, 0, 0.3275], ["Ta", "2a", 0, 0, 0.667], ["O", "4c", 0.1814, 0.1814, 0.5045], ["O", "4c", 0.1923, 0.1923, 0.8088], ["O", "4c", 0.2103, 0.2103, 0.1648]], "relaxed_in": "r²SCAN", "before_relaxation": {"source": "a calculated one from the Alexandria database", "space_group": "P4_2nm", "cell": {"a": 4.954, "c": 10.08}, "sites": [["Bi", "2a", 0, 0, 0], ["In", "2a", 0, 0, 0.3274], ["Ta", "2a", 0, 0, 0.6672], ["O", "4c", 0.18, 0.18, 0.5053], ["O", "4c", 0.1917, 0.1917, 0.8089], ["O", "4c", 0.2111, 0.2111, 0.1657]]}}, "values": {"formation_energy_eV_per_atom": -2.034, "energy_above_hull_meV_per_atom": 99, "cohesive_energy_eV_per_atom": 5.33, "band_gap_eV": 0.0, "states_at_fermi_level_per_eV_per_atom": 0.19, "unenhanced_sommerfeld_coefficient_mJ_per_K2_per_mol_of_atoms": 0.45, "density_g_per_cm3": 8.37, "volume_Å3_per_atom": 13.24, "magnetic_order": "none", "formation_energy_with_spin_orbit_eV_per_atom": -1.975, "band_gap_with_spin_orbit_eV": 0.0, "states_at_fermi_level_with_spin_orbit_per_eV_per_atom": 0.19, "dimensions_of_bonding": 3, "is_polar": true, "nearest_neighbours_Å": {"Ta–O": 1.94, "In–O": 2.13, "Bi–O": 2.2}, "neighbours": {"Bi": "6 O (4 at 2.20 and 2 at 2.33 Å) [BiO₆ octahedron, angles 70 to 104°]", "In": "6 O (2 at 2.13, 2 at 2.17 and 2 at 2.18 Å) [InO₆ octahedron, angles 71 to 103°]", "Ta": "6 O (2 at 1.94, 2 at 2.00 and 2 at 2.05 Å) [TaO₆ octahedron, angles 75 to 99°]", "O1": "1 Ta at 2.05 Å, 1 In at 2.17 Å and 1 Bi at 2.20 Å", "O2": "1 Ta at 1.94 Å, 1 In at 2.13 Å and 1 Bi at 2.33 Å", "O3": "1 Ta at 2.00 Å, 1 In at 2.18 Å and 1 Bi at 2.20 Å"}, "shortest_distances_of_other_pairs_Å": {"Bi–In": 3.27, "Bi–Ta": 3.33, "In–Ta": 3.39}, "lowest_mixture_of_other_formulas": [{"formula": "BiTaO4", "space_group": "Pnna", "share_of_atoms": 0.667, "formation_energy_eV_per_atom": -2.427, "structure_is_from": "the Materials Project"}, {"formula": "In2O3", "space_group": "Ia-3", "share_of_atoms": 0.278, "formation_energy_eV_per_atom": -1.851, "structure_is_from": "the Materials Project"}, {"formula": "O2", "space_group": "C2/m", "share_of_atoms": 0.056, "formation_energy_eV_per_atom": -0.028, "structure_is_from": "the Materials Project"}], "energy_above_that_mixture_meV_per_atom": 99}, "notes_on_the_results": {"notes": ["Through its 6 O, Bi shares edges with 1 In and 1 Ta, and corners with 4 In and 4 Ta. Through its 6 O, In shares edges with 1 Bi and 1 Ta, and corners with 4 Bi and 4 Ta. Through its 6 O, Ta shares edges with 1 Bi and 1 In, and corners with 4 Bi and 4 In.", "The formation energy is relative to rhombohedral Bi, tetragonal In, bcc Ta and O₂ molecules.", "No lower state came from starting with parallel spins.", "Its electrons could fill whole bands, but these overlap the next by at least 1.15 eV.", "By the formula's charges, its Bi has a partly filled s shell, so in the real crystal those ions may split into two valences and open a gap. In our tests BaBiO₃, SrBiO₃ and BiO₂ were metals with one Bi site, but had gaps in lower forms with two."]}, "run_times": {"relaxation_and_ground_state": ["The learned potential PET-MAD, first guess at the structure, which DFT may not use (18 atoms): 12 s on 4 vCPUs (AMD EPYC).", "r²SCAN single point, 5 runs (18 atoms): from 9 s (72 k-points, light settings) to 29 s (384 k-points) on 4 vCPUs (AMD EPYC), summing to 90 s.", "r²SCAN relaxation (18 atoms, 192 k-points, 6 steps): 17 s on 16 vCPUs (AMD EPYC).", "r²SCAN single point with band energies (18 atoms, 192 k-points, bands at 121 k-points): 21 s on 16 vCPUs (AMD EPYC).", "r²SCAN single point with density of states (18 atoms, 72 k-points, 576-point k-mesh for the density of states): 12 s on 16 vCPUs (AMD EPYC).", "r²SCAN+SOC single point with density of states (18 atoms, 72 k-points, 576-point k-mesh for the density of states): 39 s on 16 vCPUs (AMD EPYC).", "Together these used 31 vCPU-minutes."]}}